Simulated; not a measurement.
{"formula": "BaCaAgZn", "space_group": "F-43m", "property": "orbital make-up of the electronic states", "method": {"name": "r²SCAN, with Löwdin's projections of the states", "program": "our DFT code", "known_error": "In our tests on 61 crystals, our DFT code and VASP agreed within 0.05 eV on a centre and 1 point on a share nine times in ten, but another choice of orbitals often changes a share by 10 to 60% of itself, and typically moves a centre by 0.1 eV, or by 0.3 for an early metal's d and 0.7 for a metal's p."}, "notes": ["Our DFT code projects the states on free atoms' orbitals, made orthogonal by Löwdin's method, and our own script averages over energy, so counts and shares are approximate.", "A shell's centre is the mean energy of the middle 80% of its filled states, over all its element's atoms, and its marks are the means around their 10% and 90% points. Its count includes its share of the bonds, so a formally empty shell has one too.", "In our tests against measurement (in arXiv:1505.05245 and arXiv:2007.11150), r²SCAN put the d states of Zn and Cd 1.6 to 3.2 eV too high.", "Energies are from the Fermi level, and states are counted down to −12 eV, or −17 for Ba 5p and Zn 3d. A shell may have gaps between its marks, so its centre is a mean and needn't be a level. Weight in a distant band can pull a mark far out, and the centre too.", "Densities of states are of both spins, and are converged to about 5%, except beside narrow peaks and in dips. Those at the Fermi level are averaged over about 0.1 eV, so beside a steep edge they take in its tail.", "The empty d shells of Ba and Ca are projected on for the shares, and not for the counts.", "The d shells of Ba and Ca are wide enough to take in part of the neighbours' states, so their weight at the Fermi level can be too high.", "These states are calculated without spin–orbit coupling, which would split Ba 5p."], "caution": "Some of these results are doubtful; see the notes after them.", "values": {"filled_shells": {"Ba 5p": {"electrons_per_atom": 6.0, "centre_eV": -13.77, "lower_mark_eV": -13.8, "upper_mark_eV": -13.7}, "Ag 4d": {"electrons_per_atom": 9.9, "centre_eV": -4.77, "lower_mark_eV": -4.9, "upper_mark_eV": -4.6}, "Zn 3d": {"electrons_per_atom": 10.0, "centre_eV": -7.31, "lower_mark_eV": -7.4, "upper_mark_eV": -7.3}}, "states_at_the_fermi_level_per_eV_per_atom": 0.85, "mean_states_per_eV_per_atom_in_ranges_from_the_fermi_level": {"−1.5 to 0 eV": 0.48, "−0.3 to 0 eV": 0.7, "0 to 0.3 eV": 0.85, "0 to 1.5 eV": 0.68}, "shares_at_the_fermi_level_percent": {"Ba 5d": 35, "Ca 3d": 21, "Ag 4d": 1, "the rest": 43}, "states_at_the_fermi_level_per_eV_per_atom_of_its_element": {"Ba 5d": 1.19, "Ca 3d": 0.71, "Ag 4d": 0.043, "Zn 3d": 0.005}}, "structure": {"cell": {"a": 7.797}, "sites": [["Ba", "4a", 0, 0, 0], ["Ca", "4b", 0.5, 0.5, 0.5], ["Ag", "4c", 0.25, 0.25, 0.25], ["Zn", "4d", 0.75, 0.75, 0.75]], "relaxed_in": "r²SCAN", "starting_structure": "a calculated one from the Alexandria database"}, "ground_state": {"method": "r²SCAN", "program": "our DFT code", "energy_above_hull_meV_per_atom": 101, "magnetic_order": "none"}, "notes_on_the_results": {"notes": ["Within 1.5 eV of the Fermi level the density of states, per eV and atom and averaged over about 0.1 eV, is highest (0.90) at +0.05 eV. It stays above half of that from −0.72 to +0.93 eV. Within 1.5 eV of the Fermi level it is lowest (0.16) at the lower end of that range.", "The rest of the states lies in shells that aren't named, such as most elements' outer s, or in no orbital, as between the atoms. At the Fermi level it is so large that the named shells are a poor description. Most metals' empty p shells aren't projected on, so their neighbours' counts and shares take in part of that weight."]}, "run_times": {"this_property": ["Our DFT code, r²SCAN single point with density of states, 2 runs (4 atoms, 8×8×8 k-mesh, 15×15×15 k-mesh for the density of states): 44 s each on 4 vCPUs (Intel Xeon).", "Of these, the runs added for the analysis of the shells (methods run: r²SCAN) used 2.9 vCPU-minutes.", "Of these, the runs added for the analysis of the Fermi level (methods run: r²SCAN) used 2.9 vCPU-minutes.", "A calculation may also rest on runs that weren't added for it."]}}